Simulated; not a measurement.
{"formula": "YbCu4Cd", "space_group": "F-43m", "property": "surface energy and work function", "of": {"face": "(1 1 0)", "termination": "half a plane of Cu, with YbCu2Cd at 1.27 Å beneath it as cut"}, "method": {"name": "r²SCAN on a slab", "program": "dft", "known_error": "In our r²SCAN tests, work functions were 0.2 eV too low on average and up to 0.7 (37 faces of 16 crystals), and five elements' mean surface energies within 21% of measurement; compounds' are untested."}, "notes": ["The surface stress is rough: in our test on one face of a metal, it went from 0.8 to 1.9 N/m with the mesh and the thickness.", "The cut leaves half of one plane on each side, and a face that ends in a whole plane can have very different values.", "The cut breaks 22.3 Cu–Cd (2.95 Å), 16.7 Cu–Cu (2.51 Å), 16.7 Yb–Cu (2.96 Å) and 5.6 Yb–Cd (3.09 Å) bonds per nm², for the two new faces together.", "The slab is bare and stoichiometric. A learned potential (PET-OMat) chose its cut and starting positions, from which r²SCAN relaxed it. A reconstruction may have been missed, and no other thickness was tried.", "The values leave out spin–orbit coupling.", "The remaining notes are on the crystal's structure and ground state.", "r²SCAN binds trivalent Yb too weakly, by about 0.6 eV for each Yb atom beyond its usual error, and divalent YbCl₂ by 0.4, in our tests against measurement. It also puts Yb's filled 4f levels too high, which narrows the gap of a compound of divalent Yb or closes it."], "caution": "The crystal's structure or ground state is in some doubt; see the notes after the results.", "structure": {"cell": {"a": 7.13}, "sites": [["Yb", "4a", 0, 0, 0], ["Cu", "16e", 0.6242, 0.6242, 0.6242], ["Cd", "4c", 0.25, 0.25, 0.25]], "relaxed_in": "r²SCAN", "starting_structure": "a measured one from the Crystallography Open Database", "slab": {"atoms": 30, "thickness_A": 12.6, "surface_cell": {"a": 5.04, "b": 7.13, "gamma": 90.0}}}, "values": {"surface_energy_J_per_m2": 1.46, "work_function_eV": 4.07, "tensile_surface_stress_averaged_over_directions_N_per_m": 0.8, "outer_atoms_move_out_from_slab_middle_A": {"Cu": -0.24}}, "ground_state": {"method": "r²SCAN", "program": "dft", "energy_above_hull_meV_per_atom": 0, "magnetic_order": "none"}, "notes_on_the_results": {"notes": ["Another cut of this face gives 1.45 J/m², as the mean of its two sides.", "The remaining notes are on the crystal's structure and ground state.", "Spin–orbit coupling takes the ground state's density of states at the Fermi level from 0.72 to 0.89 per eV per atom. So large a change may come from a sharp peak, and is then unreliable."]}, "run_times": {"this_property": ["The learned potential PET-OMat, first guess at the structure, which DFT may not use (6 atoms): 8 s on 4 vCPUs (AMD EPYC).", "The learned potential PET-OMat, screening and relaxations of candidate slabs, 3 runs (at most 112 atoms): from 40 s (1 face) to 2.2 min (7 faces) on 16 vCPUs (Intel Xeon), summing to 3.5 min.", "r²SCAN relaxation in a fixed cell, 6 runs (cell with vacuum): from 47 s (24 atoms, 64 k-points, 5 steps) to 5.0 min (48 atoms, 40 k-points, 5 steps) on 16 vCPUs (Intel Xeon), summing to 12 min.", "r²SCAN single point, 8 runs: from 27 s (24 atoms, 121 k-points, cell with vacuum) to 7.4 min (48 atoms, 77 k-points, cell with vacuum) on 16 vCPUs (Intel Xeon), summing to 19 min.", "r²SCAN single point, 3 runs (6 atoms): from 2.3 min (1,936 k-points) to 3.5 min (2,288 k-points) on 4 vCPUs (Intel Xeon), summing to 8.5 min.", "Together these used 9.9 vCPU-hours.", "These runs were for 6 cuts of its faces together."]}}